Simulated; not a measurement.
{"formula": "BaSrCoO4", "space_group": "P2_1/m", "property": "refractive index and optical absorption", "method": {"name": "r²SCAN+U by independent particles, moved to HSE06's gap, without excitons, local fields, phonons or spin–orbit coupling", "program": "dft", "known_error": "We have no test on magnets, and in our tests on 54 other crystals with direct gaps over 1.2 eV, it missed the refractive index measured below the gap by 3% on average."}, "notes": ["In a magnet one shift for all transitions is crude, and those within an ion's own shell, which colour many such crystals, are missing.", "The onsets share the error of HSE06's gap. In our tests on 44 magnetic insulators of 3d metals, HSE06 missed the measured gap, mostly an edge of absorption, by 0.7 eV on average, and was usually too wide.", "The remaining notes are on the crystal's structure and ground state.", "In our tests on oxides, the gap in r²SCAN with a U missed measured ones by 0.5 eV on average, and was about as often too wide as too narrow.", "r²SCAN+U can choose the wrong magnetic order, or give one to a crystal that really has none."], "values": {"refractive_index_at_long_wavelengths": 1.96, "electronic_permittivity": 3.83, "refractive_index_at_589_nm": 2.04, "refractive_index_at_589_nm_by_polarisation": {"at 4° from b": 2.0, "at 21° from a": 2.05, "at 40° from c": 2.07}, "birefringence_at_long_wavelengths": 0.062, "birefringence_at_589_nm": 0.07, "abbe_number": 14, "onset_of_direct_absorption_at_1_per_μm_eV": 3.32, "onset_above_band_gap_eV": 0.03, "onset_of_direct_absorption_at_10_per_μm_eV": 3.78, "direct_absorption_at_589_nm_per_μm": 0, "efficiency_of_an_ideal_solar_cell_0.5_μm_thick_by_direct_absorption_percent": 2.1}, "structure": {"cell": {"a": 5.803, "b": 5.835, "c": 7.318, "beta": 108.9}, "sites": [["Ba", "2e", 0.2086, 0.25, 0.428], ["Sr", "2e", 0.2988, 0.25, 0.961], ["Co", "2e", 0.7378, 0.25, 0.8078], ["O", "2e", 0.9116, 0.25, 0.0573], ["O", "2e", 0.9333, 0.25, 0.6614], ["O", "4f", 0.4695, 0.5119, 0.2428]], "relaxed_in": "r²SCAN+U (U = 2.3 eV on Co)", "starting_structure": "a calculated one from the Alexandria database"}, "ground_state": {"method": "r²SCAN+U", "program": "dft", "energy_above_hull_meV_per_atom": 50, "magnetic_order": "antiferromagnetic"}, "notes_on_the_results": {"notes": ["Every transition is moved up by 1.34 eV, which makes the least direct gap 3.31 eV, as in HSE06. That is also its band gap, to within 0.02 eV.", "The transition across r²SCAN+U's least direct gap is forbidden or nearly so: its Kane energy 2|p|²/m is under 0.01 eV. The first transition at that point whose mean Kane energy is 1 eV or more lies 2.93 eV higher.", "The polarisations' onsets lie close together: their spread, from where one reaches 1 per μm to where all do, is 0.03 eV.", "Up to 10 eV, the mean ε₂, smoothed, has peaks of 4.2 at 4.1 eV, 3.2 at 4.7 eV, 2.5 at 6.0 eV and 3.8 at 7.0 eV."]}, "run_times": {"this_property": ["HSE06 single point with band energies (28 atoms, 18 k-points, bands at 7 k-points, spin-polarised): 1.7 min on 16 vCPUs (AMD EPYC).", "r²SCAN+U single point with independent-particle optics, 2 runs (28 atoms, 100 k-points, spin-polarised): 73 s (1 k-point for the optics, 102 empty bands) and 40 min (155 empty bands) on 16 vCPUs (AMD EPYC).", "Together these used 11 vCPU-hours."]}}